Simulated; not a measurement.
{"formula": "Ti3Nb3Si4", "space_group": "Amm2", "property": "relaxed structure and formation energy", "method": {"name": "r²SCAN", "program": "dft", "known_error": "On alloys and other crystals with few anions or none in our tests, it missed measured formation enthalpies by 0.05 eV per atom and volumes by 1.5% on average. Its competing phases and elements may have used any of our builds. Put on one zero, their energies agreed within 0.13 meV per atom in nine of ten, but about one magnetic run in fifty ended in another state."}, "notes": ["A learned potential took the relaxation's first steps, and DFT finished it. No distortion of lower symmetry was looked for, except any that an order of spins or orbitals brings, so the crystal may be unstable against one.", "The hull is built from a list of measured and predicted phases of these elements, in the same method. Most of those were relaxed by a learned potential and then loosely by DFT, which in a few left the potential's cell as it was.", "In our tests the cohesive energies of 22 transition metals missed by 0.4 eV per atom on average, and a compound carries its elements' errors in proportion.", "The states at the Fermi level are averaged over about 0.1 eV.", "A label such as Ti1 counts that element's sites, in the structure's order.", "The formation energy is relative to ω-Ti (lower in r²SCAN than its usual form), bcc Nb and diamond Si.", "Our list of phases has no other structure of this formula, so none was compared."], "structure": {"cell": {"a": 3.473, "b": 9.448, "c": 9.406}, "sites": [["Ti", "2a", 0, 0, 0], ["Ti", "4e", 0.5, 0.2499, 0.4203], ["Nb", "2a", 0, 0, 0.3428], ["Nb", "4d", 0, 0.1717, 0.6707], ["Si", "2b", 0.5, 0, 0.5448], ["Si", "2b", 0.5, 0, 0.8015], ["Si", "4e", 0.5, 0.1258, 0.1681]], "relaxed_in": "r²SCAN", "before_relaxation": {"source": "a guess, made by putting other elements into another crystal's structure, and relaxing or resizing it with learned potentials", "space_group": "Amm2", "cell": {"a": 3.507, "b": 9.416, "c": 9.375}, "sites": [["Ti", "2a", 0, 0, 0], ["Ti", "4e", 0.5, 0.2492, 0.4205], ["Nb", "2a", 0, 0, 0.3417], ["Nb", "4d", 0, 0.1718, 0.6715], ["Si", "2b", 0.5, 0, 0.5447], ["Si", "2b", 0.5, 0, 0.8021], ["Si", "4e", 0.5, 0.1264, 0.1685]]}}, "values": {"formation_energy_eV_per_atom": -0.822, "energy_above_hull_meV_per_atom": 0, "cohesive_energy_eV_per_atom": 6.02, "band_gap_eV": 0.0, "states_at_fermi_level_per_eV_per_atom": 0.31, "unenhanced_sommerfeld_coefficient_mJ_per_K2_per_mol_of_atoms": 0.74, "density_g_per_cm3": 5.75, "volume_Å3_per_atom": 15.43, "magnetic_order": "none", "dimensions_of_bonding": 3, "is_polar": true, "nearest_neighbours_Å": {"Si–Si": 2.38, "Ti–Si": 2.55, "Nb–Si": 2.57}, "neighbours": {"Ti1": "6 Si (2 at 2.55 and 4 at 2.63 Å), 4 Ti at 3.03 Å and 5 Nb (1 at 3.22, 2 at 3.49 and 2 at 3.50 Å) [2 more Ti at 3.47 Å]", "Ti2": "4 Si (2 at 2.61, 1 at 2.64 and 1 at 2.65 Å), 6 Nb (2 at 3.01 and 4 at 3.02 Å) and 4 Ti (2 at 3.03 and 2 at 3.47 Å)", "Nb1": "6 Si (2 at 2.57 and 4 at 2.67 Å), 5 Ti (4 at 3.02 and 1 at 3.22 Å) and 6 Nb (2 at 3.47, 2 at 3.48 and 2 at 3.50 Å)", "Nb2": "6 Si (2 at 2.58, 2 at 2.66 and 2 at 2.68 Å), 6 Ti (4 at 3.01 to 3.02 and 2 at 3.49 to 3.50 Å) and 5 Nb at 3.25 to 3.50 Å", "Si1": "1 Si at 2.41 Å, 6 Nb (2 at 2.57 and 4 at 2.66 Å) and 2 Ti at 2.64 Å", "Si2 and Si3": "1 Si at 2.38 to 2.41 Å, 4 Ti at 2.55 to 2.65 Å and 4 Nb at 2.58 to 2.68 Å"}, "lowest_mixture_of_other_formulas": [{"formula": "TiNb2Si2", "space_group": "P4/mbm", "share_of_atoms": 0.75, "formation_energy_eV_per_atom": -0.817, "structure_is_from": "OQMD"}, {"formula": "Ti5Si3", "space_group": "P6_3/mcm", "share_of_atoms": 0.16, "formation_energy_eV_per_atom": -0.802, "structure_is_from": "the Materials Project"}, {"formula": "Ti5Si4", "space_group": "P4_12_12", "share_of_atoms": 0.09, "formation_energy_eV_per_atom": -0.819, "structure_is_from": "the Materials Project"}], "energy_above_that_mixture_meV_per_atom": -7}, "notes_on_the_results": {"notes": ["The relaxed crystal is itself among the listed phases, one built by analogy with a form of Ti₃Nb₃B₄.", "No lower state came from starting with parallel spins."]}, "run_times": {"relaxation_and_ground_state": ["The learned potential PET-MAD, first guess at the structure, which DFT may not use (10 atoms): 11 s on 4 vCPUs (AMD EPYC).", "r²SCAN single point, 5 runs (10 atoms): from 11 s (216 k-points, light settings) to 28 s (576 k-points) on 4 vCPUs (AMD EPYC), summing to 94 s.", "r²SCAN relaxation (10 atoms, 224 k-points, 5 steps): 10 s on 16 vCPUs (AMD EPYC).", "r²SCAN single point with band energies (10 atoms, 288 k-points, bands at 233 k-points): 11 s on 16 vCPUs (AMD EPYC).", "Together these used 13 vCPU-minutes."]}}